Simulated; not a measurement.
{"formula": "TiTaN", "space_group": "Pnma", "property": "surface energy and work function", "of": {"face": "(0 1 0)", "termination": "TiTaN, with TiTaN at 2.20 Å beneath it as cut"}, "method": {"name": "r²SCAN on a slab", "program": "dft", "known_error": "In our r²SCAN tests, work functions were 0.2 eV too low on average and up to 0.7 (37 faces of 16 crystals), and five elements' mean surface energies within 21% of measurement; compounds' are untested."}, "notes": ["The surface stress is rough: in our test on one face of a metal, it went from 0.8 to 1.9 N/m with the mesh and the thickness.", "The cut breaks 23.0 Ti–Ta (3.03 to 3.08 Å), 11.5 Ta–Ta (2.74 to 3.39 Å), 11.5 Ti–N (2.21 Å) and 11.5 Ti–Ti (3.02 Å) bonds per nm², for the two new faces together.", "The slab is bare and stoichiometric. A learned potential (PET-OMat) chose its cut and starting positions, from which r²SCAN relaxed it. A reconstruction may have been missed, and no other thickness was tried.", "The values leave out spin–orbit coupling."], "values": {"surface_energy_J_per_m2": 2.14, "work_function_eV": 4.07, "tensile_surface_stress_averaged_over_directions_N_per_m": 3.4, "outer_atoms_move_out_from_slab_middle_A": {"Ti": -0.15, "Ta": -0.01, "N": 0.1}}, "structure": {"cell": {"a": 11.651, "b": 4.411, "c": 2.98}, "sites": [["Ti", "4c", 0.1885, 0.25, 0.1232], ["Ta", "4c", 0.4399, 0.25, 0.1385], ["N", "4c", 0.309, 0.25, 0.6349]], "relaxed_in": "r²SCAN", "starting_structure": "a calculated one from the Alexandria database", "slab": {"atoms": 36, "thickness_A": 13.2, "surface_cell": {"a": 2.98, "b": 11.65, "gamma": 90.0}}}, "ground_state": {"method": "r²SCAN", "program": "dft", "energy_above_hull_meV_per_atom": 55, "magnetic_order": "none"}, "run_times": {"this_property": ["The learned potential PET-OMat, first guess at the structure, which DFT may not use (12 atoms): 11 s on 4 vCPUs (AMD EPYC).", "The learned potential PET-OMat, screening and relaxations of candidate slabs, 3 runs (at most 112 atoms): from 42 s (1 face) to 4.3 min (15 faces) on 16 vCPUs (AMD EPYC), summing to 6.0 min.", "r²SCAN relaxation in a fixed cell, 4 runs (cell with vacuum): from 22 s (12 atoms, 117 k-points, 5 steps) to 88 s (36 atoms, 39 k-points, 7 steps) on 16 vCPUs (Intel Xeon), summing to 3.8 min.", "r²SCAN single point, 8 runs: from 21 s (12 atoms, 247 k-points, cell with vacuum) to 3.4 min (24 atoms, 130 k-points, cell with vacuum) on 16 vCPUs (Intel Xeon), summing to 7.6 min.", "Together these used 4.6 vCPU-hours.", "These runs were for 4 cuts of its faces together."]}}